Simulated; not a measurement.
{"formula": "Zr2TiNi2Pd2As4", "space_group": "Pm", "property": "orbital make-up of the electronic states", "method": {"name": "r²SCAN, with Löwdin's projections of the states", "program": "our DFT code", "known_error": "In our tests on 61 crystals, our DFT code and VASP agreed within 0.05 eV on a centre and 1 point on a share nine times in ten, but another choice of orbitals often changes a share by 10 to 60% of itself, and typically moves a centre by 0.1 eV, or by 0.3 for an early metal's d and 0.7 for a metal's p."}, "notes": ["Our DFT code projects the states on free atoms' orbitals, made orthogonal by Löwdin's method, and our own script averages over energy, so counts and shares are approximate.", "A shell's centre is the mean energy of the middle 80% of its filled states, over all its element's atoms, and its marks are the means around their 10% and 90% points. Its count includes its share of the bonds, so a formally empty shell has one too.", "Energies are from the Fermi level, and states are counted down to −12 eV, or −17 for Zr 4d, Ti 3d, As 4s and As 4p. A shell may have gaps between its marks, so its centre is a mean and needn't be a level. Weight in a distant band can pull a mark far out, and the centre too.", "Densities of states are of both spins, and are converged to about 5%, except beside narrow peaks and in dips. Those at the Fermi level are averaged over about 0.1 eV, so beside a steep edge they take in its tail.", "The rest of the states lies in shells that aren't named, such as most elements' outer s, or in no orbital, as between the atoms. Most metals' empty p shells aren't projected on, so their neighbours' counts and shares take in part of that weight."], "values": {"filled_shells": {"Zr 4d": {"electrons_per_atom": 3.1, "centre_eV": -3.01, "lower_mark_eV": -7.8, "upper_mark_eV": -0.7}, "Ti 3d": {"electrons_per_atom": 2.9, "centre_eV": -2.16, "lower_mark_eV": -5.9, "upper_mark_eV": -0.5}, "Ni 3d": {"electrons_per_atom": 8.9, "centre_eV": -2.21, "lower_mark_eV": -4.0, "upper_mark_eV": -0.9}, "Pd 4d": {"electrons_per_atom": 9.2, "centre_eV": -3.68, "lower_mark_eV": -5.5, "upper_mark_eV": -1.8}, "As 4s": {"electrons_per_atom": 1.6, "centre_eV": -12.1, "lower_mark_eV": -12.9, "upper_mark_eV": -8.0}, "As 4p": {"electrons_per_atom": 3.8, "centre_eV": -4.23, "lower_mark_eV": -6.3, "upper_mark_eV": -1.3}}, "states_at_the_fermi_level_per_eV_per_atom": 0.16, "mean_states_per_eV_per_atom_in_ranges_from_the_fermi_level": {"−1.5 to 0 eV": 0.64, "−0.3 to 0 eV": 0.18, "0 to 0.3 eV": 0.46, "0 to 1.5 eV": 0.6}, "shares_at_the_fermi_level_percent": {"Zr 4d": 26, "Ti 3d": 23, "Ni 3d": 20, "As 4p": 16, "Pd 4d": 9, "As 4s": 1, "the rest": 4}, "states_at_the_fermi_level_per_eV_per_atom_of_its_element": {"Zr 4d": 0.23, "Ti 3d": 0.42, "Ni 3d": 0.18, "Pd 4d": 0.079, "As 4s": 0.005, "As 4p": 0.073}}, "structure": {"cell": {"a": 6.414, "b": 3.827, "c": 7.469, "beta": 90.97}, "sites": [["Zr", "1a", 0, 0, 0], ["Zr", "1b", 0.4458, 0.5, 0.4978], ["Ti", "1a", 0.5055, 0, 0.8626], ["Ni", "1a", 0.1176, 0, 0.6313], ["Ni", "1b", 0.8339, 0.5, 0.7361], ["Pd", "1a", 0.6082, 0, 0.2481], ["Pd", "1b", 0.3195, 0.5, 0.1229], ["As", "1a", 0.1846, 0, 0.3239], ["As", "1a", 0.7439, 0, 0.573], ["As", "1b", 0.2131, 0.5, 0.7965], ["As", "1b", 0.7131, 0.5, 0.0383]], "relaxed_in": "r²SCAN", "starting_structure": "a calculated one from the Open Quantum Materials Database"}, "ground_state": {"method": "r²SCAN", "program": "our DFT code", "energy_above_hull_meV_per_atom": 32, "magnetic_order": "none"}, "notes_on_the_results": {"notes": ["Within 1.5 eV of the Fermi level the density of states, per eV and atom and averaged over about 0.1 eV, is highest (0.96) at the lower end of that range. Within 1.5 eV of the Fermi level it is lowest (0.15) at −0.05 eV."]}, "run_times": {"this_property": ["Our DFT code, r²SCAN single point with density of states (11 atoms, 270 k-points, 1,530-point k-mesh for the density of states): 2.3 min on 16 vCPUs (Intel Xeon)."]}}